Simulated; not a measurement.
{"formula": "NaYbP2S6", "space_group": "P-1", "property": "an insulator's band gap by Slater's half-occupation idea, a semilocal stand-in for GW", "method": {"name": "the DFT-1/2 method, starting from the crystal as relaxed in r²SCAN", "program": "VASP 6.6.1; Quantum ESPRESSO 7.5 for the free atoms' tabulated potentials", "run_in": "PBEsol-1/2", "in_general": "Ferreira, Marques and Teles's method (2008) adds to PBEsol the change in an atom's potential on losing half an electron, cut off to give the widest gap. It is self-consistent, without spin–orbit coupling. Against Tran and Blaha's measured gaps (2017), ours average 0.3 eV too wide for 32 semiconductors (at worst 1.0), and too narrow for five wide-gap oxides (0.5), seven wide-gap halides (1.0), and copper(I) oxide and halides (0.9). Quantum ESPRESSO's atomic code gives that change in the potential, and VASP the levels. Our own scripts trim the change, add it to the PAW data, choose the shells and radii, and find the band edges.", "caveats": ["The method is poor for magnets. In our tests the gaps of Fe₂O₃, MnO and NiO lay 0.6, 1.6 and 3.3 eV under the measured ones, Cr₂O₃'s wasn't widened, and CoO's and EuO's stayed closed. Both spins have the same correction here, but Doumont, Tran and Blaha (2019) did little better on the first five with one that depends on the spin. It can also err the other way: ferromagnetic GdN got a least direct gap of 1.9 eV, for a measured optical gap of 0.9 (Trodahl et al., 2007).", "The ground state's runs didn't search the filling of the open d or f shell, so a state of lower energy, perhaps with a gap, may have been missed.", "Its base functional and its rule for d shells were kept here partly because the alternatives overshot measured gaps further, and this crystal may have been among those compared."]}, "notes": ["The method is poor for magnets. In our tests the gaps of Fe₂O₃, MnO and NiO lay 0.6, 1.6 and 3.3 eV under the measured ones, Cr₂O₃'s wasn't widened, and CoO's and EuO's stayed closed. Both spins have the same correction here, but Doumont, Tran and Blaha (2019) did little better on the first five with one that depends on the spin. It can also err the other way: ferromagnetic GdN got a least direct gap of 1.9 eV, for a measured optical gap of 0.9 (Trodahl et al., 2007)."], "caution": "Some of these results are doubtful; see the notes after them.", "structure": {"cell": {"a": 6.935, "b": 7.127, "c": 9.165, "alpha": 86.99, "beta": 87.95, "gamma": 88.47}, "sites": [["Na", "2i", 0.0333, 0.1053, 0.2174], ["Yb", "2i", 0.4785, 0.6182, 0.2474], ["P", "2i", 0.1501, 0.5366, 0.5281], ["P", "2i", 0.4343, 0.8907, 0.9355], ["S", "2i", 0.1497, 0.533, 0.7482], ["S", "2i", 0.2062, 0.7958, 0.0605], ["S", "2i", 0.2012, 0.7886, 0.427], ["S", "2i", 0.33, 0.3355, 0.4476], ["S", "2i", 0.3572, 0.3161, 0.0636], ["S", "2i", 0.3686, 0.0192, 0.7426]], "relaxed_in": "r²SCAN", "starting_structure": "a measured one from the Crystallography Open Database"}, "values": {"band_gap_in_PBEsol-1/2_in_eV": 0, "excess_of_the_least_direct_gap_over_the_band_gap_in_PBEsol-1/2_in_eV": null}, "notes_on_the_results": {"notes": ["Band gap in PBEsol-1/2, by VASP, on the structure and in the magnetic order that r²SCAN gave: none, or under 0.05 eV, as the valence and conduction bands touch or nearly do. It began from free atoms with the ground state's moments, so a shell that has a choice of orbitals may have filled others than the ground state's.", "In plain PBEsol, the valence top's projection on the atoms' orbitals is 78% Yb f and 20% S p. Half an electron was taken from S 3p.", "The radii were scanned on a coarser k-mesh, where plain PBEsol gives no gap. With S 3p's potential cut off at any of 8 radii from 0.43 to 2.83 Å, there is no gap. With Yb 4f's potential cut off at any of 9 radii from 0.43 to 2.84 Å, there is no gap, so it was left out.", "With the correction, the projection is 79% Yb f and 17% S p at the valence top, and 86% Yb f and 14% S p at the conduction bottom. Both edges have much Yb f in them. The correction lowers all of a shell's orbitals alike, so the method is unreliable for such a gap.", "Band gap in r²SCAN itself, by our DFT code in the ground state: none, as the valence and conduction bands overlap, by at least 0.03 eV.", "Moments within atomic spheres in PBEsol-1/2: Yb 0.69 μB (r²SCAN has 0.68)."], "on_the_method": {"caveats": ["Band gap in PBEsol-1/2, by VASP, on the structure and in the magnetic order that r²SCAN gave: none, or under 0.05 eV, as the valence and conduction bands touch or nearly do. It began from free atoms with the ground state's moments, so a shell that has a choice of orbitals may have filled others than the ground state's.", "With the correction, the projection is 79% Yb f and 17% S p at the valence top, and 86% Yb f and 14% S p at the conduction bottom. Both edges have much Yb f in them. The correction lowers all of a shell's orbitals alike, so the method is unreliable for such a gap."]}}, "run_times": {"this_calculation": ["VASP, PBEsol-1/2 ground state and band-edge search, with the coarser runs that choose the correction (20 atoms, 60 k-points, spin-polarised): 11 h on 16 vCPUs (AMD EPYC)."]}}